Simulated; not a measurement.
{"formula": "Cu3SbSe4", "space_group": "I-42m", "property": "relaxed structure and ground state", "method": {"name": "r²SCANh", "program": "dft", "in_general": "The crystal is relaxed with density functional theory in a plane-wave PAW code, using r²SCANh, a hybrid of r²SCAN with a tenth of exact exchange, with spin. DFT starts from a learned potential's guess (PET-MAD or PET-OMat) where that lies near the starting structure, and from the starting structure too where the guess goes far. A few collinear magnetic orders are tried wherever a moment survives, and the relaxation keeps the starting symmetry unless such an order lowers it. All this is at 0 K, for perfectly ordered crystals, without zero-point energy, spin–orbit coupling, a Hubbard U or long-range dispersion forces. Here r²SCAN relaxes each crystal first and searches its magnetic orders. r²SCANh then relaxes it again on a coarser k-mesh, and its energy is corrected to the usual mesh by the change that r²SCAN shows between the two. That leaves an error of about 2 meV per atom in an insulator, and up to 20 in a metal. Where both functionals give a crystal no moments and a gap of over 0.15 eV, and r²SCAN shows that the coarser mesh displaces its structure, that is corrected in the same way."}, "structure": {"cell": {"a": 5.653, "c": 11.277}, "sites": [["Cu", "2a", 0, 0, 0], ["Cu", "4d", 0, 0.5, 0.25], ["Sb", "2b", 0, 0, 0.5], ["Se", "8i", 0.2392, 0.2392, 0.132]], "relaxed_in": "r²SCANh", "starting_structure": "a measured one from the Crystallography Open Database", "before_relaxation": {"space_group": "I-42m", "cell": {"a": 5.661, "c": 11.28}, "sites": [["Cu", "2a", 0, 0, 0], ["Cu", "4d", 0, 0.5, 0.25], ["Sb", "2b", 0, 0, 0.5], ["Se", "8i", 0.2421, 0.2421, 0.1313]]}}, "values": {"volume_Å3_per_atom": 22.52, "density_g_per_cm3": 5.79, "formation_energy_eV_per_atom": -0.271, "band_gap_eV": 0.0, "magnetic_order": "none"}, "measured": ["Measured at an unlisted temperature: a = 5.661 Å and c = 11.280 Å (Zeitschrift für Kristallographie 209, 685, 1994; COD 8104120). The relaxed volume is 0.3% smaller. In the measured cell, the relaxed fractional coordinates put every atom within 0.03 Å of its measured place."], "notes_on_the_results": {"notes": ["Relaxed Cu₃SbSe₄: space group I-42m, 8 atoms in the primitive cell, 22.52 Å³ per atom, 5.79 g/cm³", "Neighbours: Cu1 has 4 Se at 2.42 Å [CuSe₄ tetrahedron, angles 104 to 112°]. Cu2 has 4 Se at 2.40 Å [CuSe₄ tetrahedron]. Sb has 4 Se at 2.56 Å [SbSe₄ tetrahedron]. Se has 3 Cu (2 at 2.40 and 1 at 2.42 Å) and 1 Sb at 2.56 Å. The shortest Cu–Cu distance is 3.99 Å and Cu–Sb 3.99 Å.", "Formation energy: −0.271 eV per atom, from fcc Cu (space group Fm-3m), rhombohedral Sb (space group R-3m) and trigonal Se (space group P3_121).", "Magnetism: no moments. No lower state with moments came from a search in r²SCAN, or from a start with high spins in r²SCANh.", "r²SCAN had relaxed the crystal to 22.63 Å³ per atom.", "Band gap (r²SCANh): none, or under 0.05 eV. The band edges aren't followed once the gap has closed, so how far the bands overlap or have crossed is unknown."]}, "run_times": {"this_calculation": ["r²SCAN single point, 7 runs (8 atoms): from 10 s (75 k-points) to 88 s (200 k-points, spin-polarised, light settings) on 4 vCPUs, summing to 3.8 min.", "r²SCAN relaxation (8 atoms, 200 k-points, 3 steps): 30 s on 4 vCPUs (AMD EPYC).", "r²SCANh single point, 6 runs (8 atoms, 75 k-points): from 38 s to 7.0 min (spin-polarised) on 16 vCPUs, summing to 13 min.", "PBEsol+U single point (8 atoms, 16 k-points, spin-polarised): 7 s on 4 vCPUs (Intel Xeon).", "r²SCANh relaxation (8 atoms, 75 k-points, 4 steps): 2.7 min on 16 vCPUs (AMD EPYC).", "r²SCAN single point with band energies, 3 runs (8 atoms, 245 k-points): from 17 s (bands at 17 k-points) to 64 s (bands at 114 k-points) on 4 vCPUs, summing to 1.8 min.", "r²SCAN single point with band energies (8 atoms, 245 k-points, bands at 392 k-points): 28 s on 16 vCPUs (AMD EPYC).", "r²SCANh single point with band energies (8 atoms, 75 k-points, bands at 2 k-points): 47 s on 16 vCPUs (AMD EPYC).", "Together these used 5.0 vCPU-hours."]}}